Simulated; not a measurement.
{"formula": "Ba5Eu8Zn4O21", "space_group": "I4/m", "property": "refractive index and optical absorption", "method": {"name": "r²SCAN by independent particles, moved to HSE06's gap, without excitons, local fields, phonons or spin–orbit coupling", "program": "dft", "known_error": "We have no test on magnets, and in our tests on 54 other crystals with direct gaps over 1.2 eV, it missed the refractive index measured below the gap by 3% on average."}, "notes": ["Spin–orbit coupling, which is left out, splits a partly filled f shell, and may change the gap and this spectrum markedly.", "The onsets share the error of HSE06's gap. We have no test on trivalent europium, whose empty 4f level may set the gap, and in our tests on three chalcogenides of divalent europium, whose gaps start from 4f levels, HSE06 was 1 to 1.5 eV narrower than the measured gap.", "Coordinates of k are in the reciprocal axes of the conventional cell.", "The remaining notes are on the crystal's structure and ground state.", "r²SCAN puts Eu's filled 4f levels too high, which narrows the gap of a compound of divalent Eu or closes it, and its volume can be 5% too small. It also binds trivalent Eu too weakly, by about 0.6 eV for each Eu atom beyond its usual error, in our test against measurement.", "Beside the open 4f shell of trivalent Ce, Eu or Yb, the gap in r²SCAN usually opens at the 4f levels, and was 4 to 8 times too narrow in our tests on five oxides.", "r²SCAN can choose the wrong magnetic order, or give one to a crystal that really has none."], "caution": "Some of these results are doubtful; see the notes after them.", "structure": {"cell": {"a": 13.973, "c": 5.773}, "sites": [["Ba", "2a", 0, 0, 0], ["Ba", "8h", 0.1381, 0.4683, 0], ["Eu", "8h", 0.1657, 0.7504, 0], ["Eu", "8h", 0.3572, 0.5886, 0], ["Zn", "8h", 0.0424, 0.2533, 0], ["O", "2b", 0, 0, 0.5], ["O", "8h", 0.0319, 0.6258, 0], ["O", "16i", 0.0455, 0.8207, 0.2463], ["O", "16i", 0.1463, 0.2605, 0.2444]], "relaxed_in": "r²SCAN", "starting_structure": "a measured one from the Crystallography Open Database"}, "values": {"refractive_index_at_long_wavelengths": 2.05, "electronic_permittivity": 4.22, "refractive_index_at_589_nm": 2.15, "refractive_index_at_589_nm_by_polarisation": {"across c": 2.13, "along c": 2.18}, "birefringence_at_long_wavelengths": 0.027, "birefringence_at_589_nm": 0.045, "abbe_number": 12, "onset_of_direct_absorption_at_1_per_μm_eV": 3.08, "onset_above_band_gap_eV": 0.02, "onset_of_direct_absorption_at_10_per_μm_eV": 3.19, "direct_absorption_at_589_nm_per_μm": 0, "efficiency_of_an_ideal_solar_cell_0.5_μm_thick_by_direct_absorption_percent": 3.7}, "ground_state": {"method": "r²SCAN", "program": "dft", "energy_above_hull_meV_per_atom": 0, "magnetic_order": "ferromagnetic"}, "notes_on_the_results": {"notes": ["Every transition is moved up by 2.73 eV, which makes the least direct gap 3.06 eV, as in HSE06. That is also its band gap.", "The transition across r²SCAN's least direct gap, at the zone-boundary point k = (0.5, 0.5, 0), is forbidden or nearly so: its Kane energy 2|p|²/m is under 0.01 eV. No transition at that point up to 3.0 eV higher has a mean Kane energy of 1 eV.", "The polarisations' onsets lie close together: their spread, from where one reaches 1 per μm to where all do, is 0.01 eV.", "Up to 10 eV, the mean ε₂, smoothed by 0.1 eV, has a peak of 3.8 at 3.4 eV.", "Sunlight (AM1.5G) offers 1.6 mA/cm² above the band gap of 3.06 eV, of which a film 500 nm thick on a mirror, with no reflection at its front, absorbs 1.5. With only the radiative loss of a perfect absorber with that gap, a film's efficiency would be 3.7%. That is as uncertain as the absorption near the edge.", "The shift exceeds the gap that it corrects, so the strength of the absorption near the edge is uncertain. Where that absorption is strong, the index is uncertain too, even at long wavelengths. In a magnet one shift for all transitions is crude, and those within an ion's own shell, which colour many such crystals, are missing. r²SCAN misplaces the f levels of Eu, so the transitions from or to them are unreliable.", "The remaining notes are on the crystal's structure and ground state.", "Its Eu has a moment of about 6 μB, which marks it as trivalent, or nearly so. The real trivalent ion has no moment in its ground state, since its orbital moment, which is left out here, cancels its spin. r²SCAN also puts its one empty majority-spin 4f level at or just above the Fermi level, which closes any real gap or makes it far too narrow."]}, "run_times": {"this_property": ["HSE06 single point with band energies (38 atoms, 24 k-points, bands at 2 k-points, spin-polarised): 2.3 min on 32 vCPUs (Intel Xeon).", "r²SCAN single point with independent-particle optics (38 atoms, 81 k-points, 443 bands, k·p interpolation between the k-points, spin-polarised): 3.0 min on 16 vCPUs (AMD EPYC).", "r²SCAN single point with independent-particle optics (38 atoms, 81 k-points, 1 k-point for the optics, 165 empty bands, spin-polarised): 3.8 min on 16 vCPUs (AMD EPYC).", "Together these used 3.0 vCPU-hours."]}}